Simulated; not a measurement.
{"formula": "Nb2AuSn", "space_group": "I4/mmm", "property": "surface energy and work function", "of": {"face": "(0 0 1)", "terminations": ["AuSn, with 2 Nb at 2.22 Å beneath it as cut", "2 Nb, with AuSn at 2.22 Å beneath it as cut"]}, "method": {"name": "r²SCAN on a slab", "program": "dft", "known_error": "In our r²SCAN tests, work functions were 0.2 eV too low on average and up to 0.7 (37 faces of 16 crystals), and five elements' mean surface energies within 21% of measurement; compounds' are untested."}, "notes": ["The surface stress is rough: in our test on one face of a metal, it went from 0.8 to 1.9 N/m with the mesh and the thickness.", "The cut breaks 24.3 Nb–Au (3.01 Å) and 24.3 Nb–Sn (3.01 Å) bonds per nm², for the two new faces together.", "The slab's two sides differ, so its energy and stress are their means, and any pair of numbers is in the order of the terminations.", "The slab is bare and stoichiometric. A learned potential (PET-OMat) chose its cut and starting positions, from which r²SCAN relaxed it, with its middle held. A reconstruction may have been missed, and no other thickness was tried.", "The values leave out spin–orbit coupling."], "structure": {"cell": {"a": 4.06, "c": 8.867}, "sites": [["Nb", "4d", 0, 0.5, 0.25], ["Au", "2a", 0, 0, 0], ["Sn", "2b", 0, 0, 0.5]], "relaxed_in": "r²SCAN", "starting_structure": "a calculated one from the Alexandria database", "slab": {"atoms": 16, "thickness_A": 17.7, "surface_cell": {"a": 4.06, "b": 4.06, "gamma": 90.0}}}, "values": {"mean_surface_energy_J_per_m2": 2.08, "work_function_eV": [4.84, 4.94], "mean_tensile_surface_stress_averaged_over_directions_N_per_m": 3.0, "outer_atoms_move_out_from_slab_middle_A": [{"Sn": 0.19, "Au": -0.18}, {"Nb": -0.03}]}, "ground_state": {"method": "r²SCAN", "program": "dft", "energy_above_hull_meV_per_atom": 0, "magnetic_order": "none"}, "notes_on_the_results": {"notes": ["Another cut of this face gives 2.01 J/m²."]}, "run_times": {"this_property": ["The learned potential PET-OMat, first guess at the structure, which DFT may not use (4 atoms): 7 s on 4 vCPUs (Intel Xeon).", "The learned potential PET-OMat, screening and relaxations of candidate slabs, 3 runs (at most 112 atoms): from 24 s (1 face) to 1.8 min (13 faces) on 16 vCPUs (AMD EPYC), summing to 2.6 min.", "r²SCAN relaxation in a fixed cell, 5 runs (cell with vacuum): from 23 s (16 atoms, 81 k-points, 5 steps) to 2.5 min (32 atoms, 35 k-points, 7 steps) on 16 vCPUs (Intel Xeon), summing to 5.0 min.", "r²SCAN single point, 7 runs: from 27 s (8 atoms, 1,500 k-points) to 81 s (32 atoms, 100 k-points, cell with vacuum) on 16 vCPUs (Intel Xeon), summing to 6.0 min.", "r²SCAN single point, 3 runs (4 atoms): from 46 s (2,940 k-points) to 68 s (2,970 k-points) on 4 vCPUs (Intel Xeon), summing to 2.7 min.", "Together these used 3.8 vCPU-hours.", "These runs were for 5 cuts of its faces together."]}}